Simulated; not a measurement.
{"formula": "Mn3O4", "space_group": "I4_1/amd", "property": "how the gap and the moments change with volume and pressure", "method": {"name": "a calculation under pressure, starting from the crystal as relaxed in PBE+D3", "program": "our DFT code", "run_in": "PBE+D3", "as_run": ["Our DFT code calculated the response to pressure, in PBE+D3."], "in_general": "The crystal is held at 2% less and more volume, or 1% if its gap is narrow, with its shape and atoms relaxed, in the ground state's own method and magnetic order. The gap is that method's own, and not a hybrid's. No slope counts where the two sides differ widely, as when another band edge or spin state takes over. Our DFT code or VASP gives each cell's forces, stress, moments and levels. Our DFT code relaxes the atoms, and our own scripts do so for VASP, whose stress they correct for its cutoff. They also choose the cells and take differences."}, "caution": "Some of these results are doubtful; see the notes after them.", "structure": {"origin_choice": 2, "cell": {"a": 5.728, "c": 9.433}, "sites": [["Mn", "4a", 0, 0.75, 0.125], ["Mn", "8d", 0, 0, 0.5], ["O", "16h", 0, 0.0248, 0.2556]], "relaxed_in": "PBE+D3", "starting_structure": "a measured one from the Crystallography Open Database"}, "values": {"gap's_slope_with_the_logarithm_of_the_volume_in_eV": 3.12, "gap's_slope_with_pressure_in_meV_per_GPa": -25.3, "least_direct_gap's_slope_with_the_logarithm_of_the_volume_in_eV": 3.17, "growth_of_the_moments_for_1%_more_volume_in_%": 0.31, "bulk_modulus_under_hydrostatic_pressure_in_GPa": 123}, "notes_on_the_results": {"notes": ["Our DFT code calculated the response to pressure, in PBE+D3.", "Under pressure: with 2% less and more volume (steps of 0.02 in ln V), and the shape and atoms relaxed, in the same magnetic order, the pressure changes by +2.60 and −2.32 GPa, which is a bulk modulus of 123 GPa. Each 1% of volume changes a by 0.20% and c by 0.61%.", "The PBE+D3 gap changes by −63 meV when squeezed and by +61 meV when stretched, so dE/d ln V is 3.12 eV and dE/dP is −25.3 meV per GPa.", "The least direct gap changes by −64 meV when squeezed and by +63 meV when stretched, so its dE/d ln V is 3.17 eV and its dE/dP is −25.8 meV per GPa.", "The integral of the spin density's size, which is 1.71 μB per atom, changes by −0.65% when squeezed and by +0.58% when stretched, so d ln m/d ln V is 0.31."], "on_the_method": {"caveats": ["D3's coefficients change steeply with this crystal's size, which may have given it a false cell, energy, modulus or magnetic order."]}}, "run_times": {"this_calculation": ["Our DFT code, PBE+D3 relaxation in a fixed cell, 6 runs (14 atoms, 245 k-points, spin-polarised): from 43 s (2 steps) to 7.2 min (6 steps) on 16 vCPUs (Intel Xeon), summing to 14 min.", "Our DFT code, PBE+D3 single point with band energies, 3 runs (14 atoms, 245 k-points, bands at 78 k-points, spin-polarised): 31 to 45 s each on 16 vCPUs (Intel Xeon), summing to 2.0 min.", "Together these used 4.2 vCPU-hours."]}}